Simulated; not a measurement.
{"material": "amorphous Hf₅₁Al₄₉ oxide", "nominal_atomic_percent": {"Al": 17.79, "Hf": 18.51, "O": 63.7}, "how_its_cells_were_made": "The learned potential PET-MAD-S 1.6 cooled 6 melts of about 101 atoms (starting temperature 4100 to 4500 K) at 91 to 98 K/ps, with its pressure corrected to DFT's, to 45% of their starting temperature, and then to 300 K in a few ps. VASP, in r²SCAN+rVV10 without spin, then relaxed each glass's atoms and volume at 0 K. Springs kept the hot anions from pairing. So fast a quench leaves more disorder than a real glass has, and the composition may really crystallise or unmix.", "cell": "Number 2 of 6. One cell's values scatter about the glass's.", "atoms_in_the_cell": {"Al": 18, "Hf": 18, "O": 63}, "structure": {"method": "A learned potential's quench, last relaxed in r²SCAN+rVV10 by our DFT code.", "cubic_cell_side_angstrom": 10.384, "positions_angstrom": {"Al": [[5.21, 0.88, 0.65], [0.37, 0.46, 9.67], [3.8, 2.41, 9.15], [1.47, 1.94, 7.12], [6.61, 8.4, 0.21], [2.07, 5.69, 5.96], [6.48, 10.29, 5.62], [6.25, 7.87, 3.26], [2.57, 3.05, 4.49], [8.35, 2.23, 4.78], [4.85, 5.31, 9.08], [8.01, 1.81, 9.83], [9.71, 6.83, 7.41], [9.08, 3.09, 7.23], [4.24, 8.23, 5.29], [0.74, 0.8, 4.13], [4.72, 9.82, 8.28], [9.49, 8.38, 2.78]], "Hf": [[2.19, 2.85, 1.28], [1.95, 9.59, 1.52], [2.35, 7.51, 8.42], [9.49, 9.99, 7.16], [4.15, 6.37, 1.45], [6.1, 3.42, 1.72], [1.2, 5.78, 2.41], [9.33, 3.33, 2.16], [0.97, 4.65, 9.16], [7.74, 0.36, 2.34], [9.73, 7.89, 10.31], [7.67, 5.17, 9.67], [8.85, 5.72, 4.82], [4.87, 2.77, 6.48], [4.13, 0.4, 3.49], [6.68, 7.72, 7.28], [5.27, 5.42, 4.6], [1.18, 8.27, 5.07]], "O": [[1.4, 2.06, 5.35], [9.03, 0.55, 9.1], [6.01, 1.27, 6.67], [7.82, 7.09, 0.07], [2.65, 5.01, 1.18], [8.74, 3.81, 5.64], [4.08, 2.1, 4.61], [0.24, 10.08, 5.45], [0.95, 6.69, 9.67], [5.59, 5.0, 0.29], [2.5, 7.61, 1.7], [5.53, 9.38, 4.23], [2.97, 9.36, 4.55], [3.16, 9.19, 8.52], [1.84, 6.39, 4.17], [4.11, 2.48, 0.83], [0.39, 3.26, 7.72], [5.76, 1.33, 2.41], [7.4, 0.78, 4.37], [0.33, 4.01, 0.76], [7.05, 6.31, 3.92], [3.84, 6.63, 9.64], [8.92, 8.24, 8.41], [9.87, 4.93, 3.27], [8.17, 3.24, 8.75], [8.2, 6.61, 6.52], [2.81, 7.39, 6.24], [6.1, 4.08, 5.71], [2.26, 5.43, 7.78], [8.91, 1.5, 6.46], [4.61, 0.83, 9.34], [2.28, 3.19, 9.61], [7.9, 4.28, 1.05], [7.77, 8.81, 3.09], [4.53, 7.16, 3.66], [7.72, 9.3, 6.38], [6.43, 2.19, 0.09], [6.34, 5.95, 8.38], [1.75, 3.69, 3.09], [9.18, 9.38, 1.23], [3.28, 4.44, 5.41], [3.17, 2.01, 7.44], [7.56, 3.15, 3.26], [6.62, 10.07, 0.75], [0.55, 8.2, 7.1], [3.89, 10.16, 1.53], [5.13, 9.28, 6.63], [9.76, 7.55, 4.34], [4.76, 3.7, 8.38], [5.72, 7.68, 1.53], [0.25, 5.84, 6.14], [0.85, 0.57, 7.99], [0.96, 9.2, 10.12], [4.86, 4.7, 2.74], [10.14, 7.05, 1.73], [0.64, 9.42, 3.11], [5.36, 6.91, 6.01], [2.2, 1.07, 2.99], [1.24, 1.14, 0.63], [5.98, 8.71, 8.97], [9.42, 5.53, 8.69], [8.76, 1.67, 1.07], [9.7, 1.73, 3.55]]}}, "density": {"method": "The volume that VASP's r²SCAN+rVV10 gave after the learned potential's quench.", "known_error": "It was 4% from the measured density (root mean square) in 45 oxide glasses and dense films.", "g_per_cm3": 6.98}, "thermal_conductivity": {"method": "Calculated by the harmonic theory of Allen and Feldman, in r²SCAN+rVV10 without spin, by our plane-wave PAW DFT code. That relaxed the cell's atoms again at its volume, to 0.003 eV/Å, and found its force constants by perturbation theory, at 500 eV and Γ. They were interpolated to 4×4×4 wavevectors, with the long-ranged forces of the Born charges. A mode's diffusivity sums its couplings to the others by the heat flux, and we gave that sum's delta function a Gaussian's standard deviation of 1.4 meV, which is four spacings of the lower half of the modes. The modes have Bose–Einstein statistics, and the structure is frozen at every temperature. Anharmonicity, the long free paths of sound waves, any electrons' heat and a film's interfaces are left out.", "known_error": "It usually reads low, and it failed its check on films. For about 55 bulk oxide glasses at room temperature, it gave a median 0.8 of the measured value, and 0.65 to 1.1 for eight in ten. About a quarter of those were measured as diffusivities, which we multiplied by our own heat capacities. For 19 oxide and nitride films the median was 0.8 too, but that range was 0.5 to 1.6, and it predicted the changes between one laboratory's films no better than assuming none. In–Zn and In–Ga–Zn oxides read 0.45 to 0.75, and no oxide of Hf or Zr could be checked. Other temperatures are nearly unchecked, and the cold values can be much lower still, as Si₃N₄'s was at 100 K.", "at_300_k_w_per_m_k": 0.889, "along_x_y_and_z_at_300_k_w_per_m_k": [0.893, 0.89, 0.885], "by_temperature_w_per_m_k": {"100 K": 0.377, "150 K": 0.555, "200 K": 0.698, "250 K": 0.808, "300 K": 0.889, "400 K": 0.995, "500 K": 1.06, "600 K": 1.09}}, "dielectric_response": {"method": "Perturbation theory in r²SCAN+rVV10 by our DFT code, on a shifted 2×2×2 mesh, with the ions' part from the harmonic modes at Γ. One soft mode can dominate that part in a cell.", "known_error": "These weren't themselves checked against measurements. In 356 oxide cells both constants were a median 2% above those of a method in VASP, whose static constant erred by about 25% against measured oxides. That one was 1.6 to 1.8 times too high for five of nine films with much La or Zr, and only 0.4 to 0.6 of the four highest measured constants, those of Nb₂O₅, SrTa₂O₆, LaLuO₃ and a bismuth borate.", "electronic_dielectric_constant": 3.74, "static_dielectric_constant": 15.3, "mean_born_charges_e": {"Al": 2.96, "Hf": 4.85, "O": -2.23}}, "run_times": ["r²SCAN+rVV10 relaxation, perturbation theory with a field and Allen–Feldman sums in our DFT code (99 atoms): 573 s on 16 vCPUs (AMD EPYC)."]}